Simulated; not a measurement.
{"series": "A free film of ZrO2 with faces that come from the fluorite cube's {100}, 6 layers of cations thick, at its crystal's own lattice, with 3 × (H2O taken up) on each face of the cell", "what_changes": "the phase and its face", "about": "These values are gathered from the members' own records, and the series may have further members that aren't given here. A pair of members is compared in the methods that have both. The methods disagree on it if two put it in opposite orders, each by more than any stated margin, and it's otherwise too close to tell if one is within that margin. Signs are counted likewise. A percentage is null where the mean size is within the margin. Agreement between methods doesn't show that they're right.", "quantities": [{"quantity": "the mean surface energy of its two faces, against free H2O at 0 K, in J/m²", "methods_and_checks": ["Single points, in VASP unless another code is named, on r²SCAN+rVV10 structures that the learned potential PET-MAD searched, at 0 K with static nuclei. One-shot HSE06 is HSE06's energy and levels on r²SCAN+rVV10's orbitals, without self-consistency. r²SCAN+rVV10's adsorption energies of water, with no vibrations, against 10 heats measured on oxides' powders: 39% off on average (our mark is 25%), and 10 are too large in size; the changes between them are 59% off (mark 50%), and 26 of 33 go the right way. This missed our marks. r²SCAN+rVV10's adsorption energies of water and ammonia, with no vibrations, against 6 from thermal desorption off single faces of TiO2 and MgO: 24% off on average (our mark is 25%), and 5 are too large in size; the changes between them are 40% off (mark 50%), and 6 of 6 go the right way. This met our marks. r²SCAN+rVV10's surface energies with water, against 7 measured on powders: 62% off on average (our mark is 25%), and 0 are too large in size; the changes between them are 92% off (mark 50%), and 13 of 17 go the right way. This missed our marks. A search with twice the effort, from another seed, found a lower form, by over 0.02 J/m², in 3 of 34 films with an ending or moved ions that keep their phase. The largest gain was 0.09 J/m², or 8% of their mean surface energy. The records give the forms so found, but a film with no such start may have missed as much."], "members": [{"member": "antipolar orthorhombic (Pbca), (100)", "note": "The bare film that its change counts from is only metastable, 0.33 J/m² over one that has left the phase, in r²SCAN+rVV10. Some of its molecules are on no cation, and its levels depend on how those are turned, so they aren't compared.", "r²SCAN+rVV10": -0.509, "r²SCAN": -0.486, "PBEsol": -0.542, "LDA": -0.999, "one-shot HSE06": -0.307, "HSE06": -0.317}, {"member": "monoclinic (P2₁/c), (001)", "r²SCAN+rVV10": -0.535, "r²SCAN": -0.447, "PBEsol": -0.511, "LDA": -1.101, "one-shot HSE06": -0.181, "HSE06": -0.189}, {"member": "monoclinic (P2₁/c), (010)", "note": "Some of its molecules are on no cation, and its levels depend on how those are turned, so they aren't compared.", "r²SCAN+rVV10": -0.58, "r²SCAN": -0.554, "PBEsol": -0.599, "LDA": -1.063, "one-shot HSE06": -0.379, "HSE06": -0.386}, {"member": "monoclinic (P2₁/c), (100)", "note": "It lies on another cut of the crystal than the one that breaks the fewest bonds, on which it ended higher or left its phase. Like films may lie on either cut, and a difference between them can be mainly due to that. The bare film that its change counts from lies on another cut of the crystal, so that change includes rearranging the film from one cut to the other. Some of its molecules are on no cation, and its levels depend on how those are turned, so they aren't compared.", "r²SCAN+rVV10": -0.503, "r²SCAN": -0.486, "PBEsol": -0.508, "LDA": -0.953, "one-shot HSE06": -0.311, "HSE06": -0.32}, {"member": "polar orthorhombic (Pca2₁), (001)", "note": "It has left its phase, as it was cut. Some of its molecules are on no cation, and its levels depend on how those are turned, so they aren't compared."}, {"member": "polar orthorhombic (Pca2₁), (010)", "note": "The bare film that its change counts from is only metastable, 0.37 J/m² over one that has left the phase, in r²SCAN+rVV10. Some of its molecules are on no cation, and its levels depend on how those are turned, so they aren't compared.", "r²SCAN+rVV10": -0.54, "r²SCAN": -0.509, "PBEsol": -0.564, "LDA": -1.021, "one-shot HSE06": -0.322, "HSE06": -0.331}, {"member": "polar orthorhombic (Pca2₁), (100)", "note": "The bare film that its change counts from is only metastable, 0.03 J/m² over one that has left the phase, in r²SCAN+rVV10. Some of its molecules are on no cation, and its levels depend on how those are turned, so they aren't compared.", "r²SCAN+rVV10": -0.541, "r²SCAN": -0.505, "PBEsol": -0.548, "LDA": -1.037, "one-shot HSE06": -0.297, "HSE06": -0.305}, {"member": "tetragonal (P4₂/nmc), (001)", "note": "A film that we count as having left this phase is 0.28 J/m² lower in r²SCAN+rVV10. Any faces with which it leaves its phase are passed over, so its faces needn't be those that it has at other thicknesses. The bare film that its change counts from is only metastable, 0.03 J/m² over one that has left the phase, in r²SCAN+rVV10. Some of its molecules are on no cation, and its levels depend on how those are turned, so they aren't compared.", "r²SCAN+rVV10": -0.33, "r²SCAN": -0.294, "PBEsol": -0.425, "LDA": -0.929, "one-shot HSE06": -0.07, "HSE06": -0.081}, {"member": "tetragonal (P4₂/nmc), (110)", "note": "The bare film that its change counts from is only metastable, 0.54 J/m² over one that has left the phase, in r²SCAN+rVV10. Some of its molecules are on no cation, and its levels depend on how those are turned, so they aren't compared.", "r²SCAN+rVV10": -0.607, "r²SCAN": -0.574, "PBEsol": -0.639, "LDA": -1.122, "one-shot HSE06": -0.365, "HSE06": -0.374}], "agreement": {"margin": 0.02, "all methods": {"on_each_member's_sign": {"agree": 8, "disagree": 0}, "on_each_pair's_order": {"agree": 16, "disagree": 5, "too_close_to_tell": 7}}, "r²SCAN against r²SCAN+rVV10": {"on_each_member's_sign": {"agree": 8, "disagree": 0}, "on_each_pair's_order": {"agree": 19, "disagree": 2, "too_close_to_tell": 7}, "mean_difference": 0.0363, "mean_absolute_difference_as_percent_of_the_mean_size": 7.0, "mean_absolute_difference_in_changes_between_members_as_percent_of_their_mean_size": 24.5}, "PBEsol against r²SCAN+rVV10": {"on_each_member's_sign": {"agree": 8, "disagree": 0}, "on_each_pair's_order": {"agree": 21, "disagree": 1, "too_close_to_tell": 6}, "mean_difference": -0.0239, "mean_absolute_difference_as_percent_of_the_mean_size": 5.8, "mean_absolute_difference_in_changes_between_members_as_percent_of_their_mean_size": 43.4}, "LDA against r²SCAN+rVV10": {"on_each_member's_sign": {"agree": 8, "disagree": 0}, "on_each_pair's_order": {"agree": 23, "disagree": 1, "too_close_to_tell": 4}, "mean_difference": -0.51, "mean_absolute_difference_as_percent_of_the_mean_size": 98.4, "mean_absolute_difference_in_changes_between_members_as_percent_of_their_mean_size": 64.7}, "one-shot HSE06 against r²SCAN+rVV10": {"on_each_member's_sign": {"agree": 8, "disagree": 0}, "on_each_pair's_order": {"agree": 17, "disagree": 2, "too_close_to_tell": 9}, "mean_difference": 0.239, "mean_absolute_difference_as_percent_of_the_mean_size": 46.2, "mean_absolute_difference_in_changes_between_members_as_percent_of_their_mean_size": 65.1}, "HSE06 against r²SCAN+rVV10": {"on_each_member's_sign": {"agree": 8, "disagree": 0}, "on_each_pair's_order": {"agree": 17, "disagree": 2, "too_close_to_tell": 9}, "mean_difference": 0.23, "mean_absolute_difference_as_percent_of_the_mean_size": 44.4, "mean_absolute_difference_in_changes_between_members_as_percent_of_their_mean_size": 65.0}}}, {"quantity": "the film's energy over the compound's usual crystal, against free H2O at 0 K, in meV per cation", "methods_and_checks": ["Single points, in VASP unless another code is named, on r²SCAN+rVV10 structures that the learned potential PET-MAD searched, at 0 K with static nuclei. One-shot HSE06 is HSE06's energy and levels on r²SCAN+rVV10's orbitals, without self-consistency. r²SCAN+rVV10's adsorption energies of water, with no vibrations, against 10 heats measured on oxides' powders: 39% off on average (our mark is 25%), and 10 are too large in size; the changes between them are 59% off (mark 50%), and 26 of 33 go the right way. This missed our marks. r²SCAN+rVV10's adsorption energies of water and ammonia, with no vibrations, against 6 from thermal desorption off single faces of TiO2 and MgO: 24% off on average (our mark is 25%), and 5 are too large in size; the changes between them are 40% off (mark 50%), and 6 of 6 go the right way. This met our marks. r²SCAN+rVV10's surface energies with water, against 7 measured on powders: 62% off on average (our mark is 25%), and 0 are too large in size; the changes between them are 92% off (mark 50%), and 13 of 17 go the right way. This missed our marks. A search with twice the effort, from another seed, found a lower form, by over 0.02 J/m², in 3 of 34 films with an ending or moved ions that keep their phase. The largest gain was 0.09 J/m², or 8% of their mean surface energy. The records give the forms so found, but a film with no such start may have missed as much."], "members": [{"member": "antipolar orthorhombic (Pbca), (100)", "note": "The bare film that its change counts from is only metastable, 0.33 J/m² over one that has left the phase, in r²SCAN+rVV10. Some of its molecules are on no cation, and its levels depend on how those are turned, so they aren't compared.", "r²SCAN+rVV10": -120.7, "r²SCAN": -95.5, "PBEsol": -109.9, "LDA": -251.6, "one-shot HSE06": -31.1, "HSE06": -33.1}, {"member": "monoclinic (P2₁/c), (001)", "r²SCAN+rVV10": -149.5, "r²SCAN": -124.7, "PBEsol": -142.8, "LDA": -307.5, "one-shot HSE06": -50.6, "HSE06": -52.7}, {"member": "monoclinic (P2₁/c), (010)", "note": "Some of its molecules are on no cation, and its levels depend on how those are turned, so they aren't compared.", "r²SCAN+rVV10": -161.7, "r²SCAN": -154.6, "PBEsol": -166.9, "LDA": -296.4, "one-shot HSE06": -105.5, "HSE06": -107.7}, {"member": "monoclinic (P2₁/c), (100)", "note": "It lies on another cut of the crystal than the one that breaks the fewest bonds, on which it ended higher or left its phase. Like films may lie on either cut, and a difference between them can be mainly due to that. The bare film that its change counts from lies on another cut of the crystal, so that change includes rearranging the film from one cut to the other. Some of its molecules are on no cation, and its levels depend on how those are turned, so they aren't compared.", "r²SCAN+rVV10": -145.0, "r²SCAN": -140.1, "PBEsol": -146.5, "LDA": -274.6, "one-shot HSE06": -89.7, "HSE06": -92.1}, {"member": "polar orthorhombic (Pca2₁), (001)", "note": "It has left its phase, as it was cut. Some of its molecules are on no cation, and its levels depend on how those are turned, so they aren't compared.", "r²SCAN+rVV10": -110.4, "r²SCAN": -97.3, "PBEsol": -119.7, "LDA": -269.6, "one-shot HSE06": -55.2, "HSE06": -57.4}, {"member": "polar orthorhombic (Pca2₁), (010)", "note": "The bare film that its change counts from is only metastable, 0.37 J/m² over one that has left the phase, in r²SCAN+rVV10. Some of its molecules are on no cation, and its levels depend on how those are turned, so they aren't compared.", "r²SCAN+rVV10": -115.8, "r²SCAN": -92.0, "PBEsol": -105.1, "LDA": -244.7, "one-shot HSE06": -27.6, "HSE06": -29.7}, {"member": "polar orthorhombic (Pca2₁), (100)", "note": "The bare film that its change counts from is only metastable, 0.03 J/m² over one that has left the phase, in r²SCAN+rVV10. Some of its molecules are on no cation, and its levels depend on how those are turned, so they aren't compared.", "r²SCAN+rVV10": -110.1, "r²SCAN": -85.2, "PBEsol": -94.6, "LDA": -237.7, "one-shot HSE06": -17.2, "HSE06": -19.0}, {"member": "tetragonal (P4₂/nmc), (001)", "note": "A film that we count as having left this phase is 0.28 J/m² lower in r²SCAN+rVV10. Any faces with which it leaves its phase are passed over, so its faces needn't be those that it has at other thicknesses. The bare film that its change counts from is only metastable, 0.03 J/m² over one that has left the phase, in r²SCAN+rVV10. Some of its molecules are on no cation, and its levels depend on how those are turned, so they aren't compared.", "r²SCAN+rVV10": -27.9, "r²SCAN": 0.7, "PBEsol": -35.7, "LDA": -195.1, "one-shot HSE06": 77.7, "HSE06": 73.6}, {"member": "tetragonal (P4₂/nmc), (110)", "note": "The bare film that its change counts from is only metastable, 0.54 J/m² over one that has left the phase, in r²SCAN+rVV10. Some of its molecules are on no cation, and its levels depend on how those are turned, so they aren't compared.", "r²SCAN+rVV10": -106.0, "r²SCAN": -78.3, "PBEsol": -97.1, "LDA": -254.2, "one-shot HSE06": -3.7, "HSE06": -7.5}], "agreement": {"margin": 3.0, "all methods": {"on_each_member's_sign": {"agree": 8, "disagree": 1}, "on_each_pair's_order": {"agree": 27, "disagree": 7, "too_close_to_tell": 2}}, "r²SCAN against r²SCAN+rVV10": {"on_each_member's_sign": {"agree": 8, "disagree": 0, "too_close_to_tell": 1}, "on_each_pair's_order": {"agree": 32, "disagree": 2, "too_close_to_tell": 2}, "mean_difference": 20.0, "mean_absolute_difference_as_percent_of_the_mean_size": 17.2, "mean_absolute_difference_in_changes_between_members_as_percent_of_their_mean_size": 24.4}, "PBEsol against r²SCAN+rVV10": {"on_each_member's_sign": {"agree": 9, "disagree": 0}, "on_each_pair's_order": {"agree": 31, "disagree": 3, "too_close_to_tell": 2}, "mean_difference": 3.2, "mean_absolute_difference_as_percent_of_the_mean_size": 7.3, "mean_absolute_difference_in_changes_between_members_as_percent_of_their_mean_size": 26.4}, "LDA against r²SCAN+rVV10": {"on_each_member's_sign": {"agree": 9, "disagree": 0}, "on_each_pair's_order": {"agree": 29, "disagree": 5, "too_close_to_tell": 2}, "mean_difference": -143.0, "mean_absolute_difference_as_percent_of_the_mean_size": 122.7, "mean_absolute_difference_in_changes_between_members_as_percent_of_their_mean_size": 43.4}, "one-shot HSE06 against r²SCAN+rVV10": {"on_each_member's_sign": {"agree": 8, "disagree": 1}, "on_each_pair's_order": {"agree": 31, "disagree": 4, "too_close_to_tell": 1}, "mean_difference": 82.7, "mean_absolute_difference_as_percent_of_the_mean_size": 71.1, "mean_absolute_difference_in_changes_between_members_as_percent_of_their_mean_size": 58.0}, "HSE06 against r²SCAN+rVV10": {"on_each_member's_sign": {"agree": 8, "disagree": 1}, "on_each_pair's_order": {"agree": 31, "disagree": 4, "too_close_to_tell": 1}, "mean_difference": 80.2, "mean_absolute_difference_as_percent_of_the_mean_size": 68.9, "mean_absolute_difference_in_changes_between_members_as_percent_of_their_mean_size": 56.5}}}, {"quantity": "the energy of the change from the bare film, against free H2O at 0 K, in eV for each (H2O taken up)", "methods_and_checks": ["Single points, in VASP unless another code is named, on r²SCAN+rVV10 structures that the learned potential PET-MAD searched, at 0 K with static nuclei. One-shot HSE06 is HSE06's energy and levels on r²SCAN+rVV10's orbitals, without self-consistency. r²SCAN+rVV10's adsorption energies of water, with no vibrations, against 10 heats measured on oxides' powders: 39% off on average (our mark is 25%), and 10 are too large in size; the changes between them are 59% off (mark 50%), and 26 of 33 go the right way. This missed our marks. r²SCAN+rVV10's adsorption energies of water and ammonia, with no vibrations, against 6 from thermal desorption off single faces of TiO2 and MgO: 24% off on average (our mark is 25%), and 5 are too large in size; the changes between them are 40% off (mark 50%), and 6 of 6 go the right way. This met our marks. r²SCAN+rVV10's surface energies with water, against 7 measured on powders: 62% off on average (our mark is 25%), and 0 are too large in size; the changes between them are 92% off (mark 50%), and 13 of 17 go the right way. This missed our marks. A search with twice the effort, from another seed, found a lower form, by over 0.02 J/m², in 3 of 34 films with an ending or moved ions that keep their phase. The largest gain was 0.09 J/m², or 8% of their mean surface energy. The records give the forms so found, but a film with no such start may have missed as much."], "members": [{"member": "antipolar orthorhombic (Pbca), (100)", "note": "The bare film that its change counts from is only metastable, 0.33 J/m² over one that has left the phase, in r²SCAN+rVV10. Some of its molecules are on no cation, and its levels depend on how those are turned, so they aren't compared.", "r²SCAN+rVV10": -1.463, "r²SCAN": -1.316, "PBEsol": -1.263, "LDA": -1.641, "one-shot HSE06": -1.148, "HSE06": -1.152}, {"member": "monoclinic (P2₁/c), (001)", "r²SCAN+rVV10": -1.319, "r²SCAN": -1.132, "PBEsol": -1.15, "LDA": -1.642, "one-shot HSE06": -0.926, "HSE06": -0.93}, {"member": "monoclinic (P2₁/c), (010)", "note": "Some of its molecules are on no cation, and its levels depend on how those are turned, so they aren't compared.", "r²SCAN+rVV10": -1.217, "r²SCAN": -1.083, "PBEsol": -1.076, "LDA": -1.474, "one-shot HSE06": -0.933, "HSE06": -0.938}, {"member": "monoclinic (P2₁/c), (100)", "note": "It lies on another cut of the crystal than the one that breaks the fewest bonds, on which it ended higher or left its phase. Like films may lie on either cut, and a difference between them can be mainly due to that. The bare film that its change counts from lies on another cut of the crystal, so that change includes rearranging the film from one cut to the other. Some of its molecules are on no cation, and its levels depend on how those are turned, so they aren't compared.", "r²SCAN+rVV10": -1.414, "r²SCAN": -1.277, "PBEsol": -1.213, "LDA": -1.597, "one-shot HSE06": -1.116, "HSE06": -1.12}, {"member": "polar orthorhombic (Pca2₁), (010)", "note": "The bare film that its change counts from is only metastable, 0.37 J/m² over one that has left the phase, in r²SCAN+rVV10. Some of its molecules are on no cation, and its levels depend on how those are turned, so they aren't compared.", "r²SCAN+rVV10": -1.469, "r²SCAN": -1.323, "PBEsol": -1.268, "LDA": -1.646, "one-shot HSE06": -1.155, "HSE06": -1.158}, {"member": "polar orthorhombic (Pca2₁), (100)", "note": "The bare film that its change counts from is only metastable, 0.03 J/m² over one that has left the phase, in r²SCAN+rVV10. Some of its molecules are on no cation, and its levels depend on how those are turned, so they aren't compared.", "r²SCAN+rVV10": -1.235, "r²SCAN": -1.076, "PBEsol": -1.074, "LDA": -1.486, "one-shot HSE06": -0.894, "HSE06": -0.899}, {"member": "tetragonal (P4₂/nmc), (001)", "note": "A film that we count as having left this phase is 0.28 J/m² lower in r²SCAN+rVV10. Any faces with which it leaves its phase are passed over, so its faces needn't be those that it has at other thicknesses. The bare film that its change counts from is only metastable, 0.03 J/m² over one that has left the phase, in r²SCAN+rVV10. Some of its molecules are on no cation, and its levels depend on how those are turned, so they aren't compared.", "r²SCAN+rVV10": -1.064, "r²SCAN": -0.903, "PBEsol": -0.957, "LDA": -1.394, "one-shot HSE06": -0.72, "HSE06": -0.728}, {"member": "tetragonal (P4₂/nmc), (110)", "note": "The bare film that its change counts from is only metastable, 0.54 J/m² over one that has left the phase, in r²SCAN+rVV10. Some of its molecules are on no cation, and its levels depend on how those are turned, so they aren't compared.", "r²SCAN+rVV10": -1.51, "r²SCAN": -1.348, "PBEsol": -1.356, "LDA": -1.802, "one-shot HSE06": -1.183, "HSE06": -1.188}], "agreement": {"margin": 0.03, "all methods": {"on_each_member's_sign": {"agree": 8, "disagree": 0}, "on_each_pair's_order": {"agree": 21, "disagree": 1, "too_close_to_tell": 6}}, "r²SCAN against r²SCAN+rVV10": {"on_each_member's_sign": {"agree": 8, "disagree": 0}, "on_each_pair's_order": {"agree": 25, "disagree": 0, "too_close_to_tell": 3}, "mean_difference": 0.154, "mean_absolute_difference_as_percent_of_the_mean_size": 11.5, "mean_absolute_difference_in_changes_between_members_as_percent_of_their_mean_size": 10.7}, "PBEsol against r²SCAN+rVV10": {"on_each_member's_sign": {"agree": 8, "disagree": 0}, "on_each_pair's_order": {"agree": 26, "disagree": 0, "too_close_to_tell": 2}, "mean_difference": 0.167, "mean_absolute_difference_as_percent_of_the_mean_size": 12.5, "mean_absolute_difference_in_changes_between_members_as_percent_of_their_mean_size": 21.4}, "LDA against r²SCAN+rVV10": {"on_each_member's_sign": {"agree": 8, "disagree": 0}, "on_each_pair's_order": {"agree": 23, "disagree": 1, "too_close_to_tell": 4}, "mean_difference": -0.249, "mean_absolute_difference_as_percent_of_the_mean_size": 18.6, "mean_absolute_difference_in_changes_between_members_as_percent_of_their_mean_size": 41.3}, "one-shot HSE06 against r²SCAN+rVV10": {"on_each_member's_sign": {"agree": 8, "disagree": 0}, "on_each_pair's_order": {"agree": 24, "disagree": 0, "too_close_to_tell": 4}, "mean_difference": 0.327, "mean_absolute_difference_as_percent_of_the_mean_size": 24.5, "mean_absolute_difference_in_changes_between_members_as_percent_of_their_mean_size": 21.0}, "HSE06 against r²SCAN+rVV10": {"on_each_member's_sign": {"agree": 8, "disagree": 0}, "on_each_pair's_order": {"agree": 24, "disagree": 0, "too_close_to_tell": 4}, "mean_difference": 0.322, "mean_absolute_difference_as_percent_of_the_mean_size": 24.1, "mean_absolute_difference_in_changes_between_members_as_percent_of_their_mean_size": 20.7}}}, {"quantity": "the mean surface stress, in N/m", "methods_and_checks": ["Single points, in VASP unless another code is named, on r²SCAN+rVV10 structures that the learned potential PET-MAD searched, at 0 K with static nuclei. One-shot HSE06 is HSE06's energy and levels on r²SCAN+rVV10's orbitals, without self-consistency. It hasn't been checked against measurements. A search with twice the effort, from another seed, found a lower form, by over 0.02 J/m², in 3 of 34 films with an ending or moved ions that keep their phase. The largest gain was 0.09 J/m², or 8% of their mean surface energy. The records give the forms so found, but a film with no such start may have missed as much."], "members": [{"member": "antipolar orthorhombic (Pbca), (100)", "note": "The bare film that its change counts from is only metastable, 0.33 J/m² over one that has left the phase, in r²SCAN+rVV10. Some of its molecules are on no cation, and its levels depend on how those are turned, so they aren't compared.", "r²SCAN+rVV10": -1.18}, {"member": "monoclinic (P2₁/c), (001)", "r²SCAN+rVV10": -3.02}, {"member": "monoclinic (P2₁/c), (010)", "note": "Some of its molecules are on no cation, and its levels depend on how those are turned, so they aren't compared.", "r²SCAN+rVV10": -1.03}, {"member": "monoclinic (P2₁/c), (100)", "note": "It lies on another cut of the crystal than the one that breaks the fewest bonds, on which it ended higher or left its phase. Like films may lie on either cut, and a difference between them can be mainly due to that. The bare film that its change counts from lies on another cut of the crystal, so that change includes rearranging the film from one cut to the other. Some of its molecules are on no cation, and its levels depend on how those are turned, so they aren't compared.", "r²SCAN+rVV10": -1.0}, {"member": "polar orthorhombic (Pca2₁), (001)", "note": "It has left its phase, as it was cut. Some of its molecules are on no cation, and its levels depend on how those are turned, so they aren't compared."}, {"member": "polar orthorhombic (Pca2₁), (010)", "note": "The bare film that its change counts from is only metastable, 0.37 J/m² over one that has left the phase, in r²SCAN+rVV10. Some of its molecules are on no cation, and its levels depend on how those are turned, so they aren't compared.", "r²SCAN+rVV10": -0.89}, {"member": "polar orthorhombic (Pca2₁), (100)", "note": "The bare film that its change counts from is only metastable, 0.03 J/m² over one that has left the phase, in r²SCAN+rVV10. Some of its molecules are on no cation, and its levels depend on how those are turned, so they aren't compared.", "r²SCAN+rVV10": -0.83}, {"member": "tetragonal (P4₂/nmc), (001)", "note": "A film that we count as having left this phase is 0.28 J/m² lower in r²SCAN+rVV10. Any faces with which it leaves its phase are passed over, so its faces needn't be those that it has at other thicknesses. The bare film that its change counts from is only metastable, 0.03 J/m² over one that has left the phase, in r²SCAN+rVV10. Some of its molecules are on no cation, and its levels depend on how those are turned, so they aren't compared.", "r²SCAN+rVV10": -0.61}, {"member": "tetragonal (P4₂/nmc), (110)", "note": "The bare film that its change counts from is only metastable, 0.54 J/m² over one that has left the phase, in r²SCAN+rVV10. Some of its molecules are on no cation, and its levels depend on how those are turned, so they aren't compared.", "r²SCAN+rVV10": -0.21}]}, {"quantity": "the polar shift in the film's middle, as a percentage of the crystal's", "methods_and_checks": ["Single points, in VASP unless another code is named, on r²SCAN+rVV10 structures that the learned potential PET-MAD searched, at 0 K with static nuclei. One-shot HSE06 is HSE06's energy and levels on r²SCAN+rVV10's orbitals, without self-consistency. It hasn't been checked against measurements. A search with twice the effort, from another seed, found a lower form, by over 0.02 J/m², in 3 of 34 films with an ending or moved ions that keep their phase. The largest gain was 0.09 J/m², or 8% of their mean surface energy. The records give the forms so found, but a film with no such start may have missed as much. With hydrogen on the faces, the levels depend on which of several nearly tied arrangements is lowest. In 33 of our first 94 watered films with several forms, those within 0.1 eV of each other differed by over 0.5 eV in the vacuum's step, and by up to 1.9 eV, or 30% of an ionisation energy."], "members": [{"member": "polar orthorhombic (Pca2₁), (001)", "note": "It has left its phase, as it was cut. Some of its molecules are on no cation, and its levels depend on how those are turned, so they aren't compared."}, {"member": "polar orthorhombic (Pca2₁), (010)", "note": "The bare film that its change counts from is only metastable, 0.37 J/m² over one that has left the phase, in r²SCAN+rVV10. Some of its molecules are on no cation, and its levels depend on how those are turned, so they aren't compared.", "r²SCAN+rVV10": 106.0}, {"member": "polar orthorhombic (Pca2₁), (100)", "note": "The bare film that its change counts from is only metastable, 0.03 J/m² over one that has left the phase, in r²SCAN+rVV10. Some of its molecules are on no cation, and its levels depend on how those are turned, so they aren't compared.", "r²SCAN+rVV10": 101.0}]}]}